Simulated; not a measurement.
{"property": "capture of carriers at a defect's level", "host": "4H-SiC", "formula": "SiC", "space_group": "P6_3mc", "defect": "a vacancy of C next to a vacancy of C", "symbol": "v_C–v_C", "level": "(+2/+1)", "lies_on": "the hexagonal site of C and the quasi-cubic site of C", "series": ["Capture at the levels of v_C–v_C in 4H-SiC", "Capture at the (+2/+1) level of v_C in 4H-SiC, alone and with a neighbouring defect"], "method": "Every value is calculated by DFT, and not measured, in our plane-wave PAW DFT code. Each is under its method's name: the screened hybrid HSE06; DD-r²SCAN, which is r²SCAN with a share of 1/ε∞ = 0.151 of unscreened exact exchange; the middle-range hybrid HISS; or plain r²SCAN, whose gap is too narrow. The cell has 160 sites, on r²SCAN's lattice, with a shifted 2×2×2 k-mesh and smooth cutoffs centred on 390 eV (HSE06, DD-r²SCAN, HISS and r²SCAN). Each charge's start came from a search of many sites, shapes and spins in r²SCAN and HSE06, on an earlier build. HSE06 relaxed those starts. To find two states that a downhill path joins, one charge's structure is then given the other charge and relaxed. Each method relaxed both states at those spins, and followed each along the line through the minima, with closed shells kept unpolarised. Lower electronic states were searched for at both minima's structures, and not at the other points. The points take a looser SCF tolerance than the default, which moved a test's energy by under 0.2 meV. Where the carrier leaves its orbital on the defect, the difference of the two curves is extended as a straight line. Levels have Kumagai and Oba's correction (Phys. Rev. B 89, 195205), and count from that method's own band edges. The ions beyond the cell are added, as a second vibration that a point charge displaces, to the relaxation energies, Huang–Rhys factors, light, barriers and cross-sections. Cross-sections follow Alkauskas, Yan and Van de Walle (Phys. Rev. B 90, 075202), on each method's anharmonic curves. All take HSE06's electron–phonon coupling with the bands within 26 meV of the edge, uncorrected for the cell's charge, and a point charge's Sommerfeld factor at HSE06's harmonic mean mass. That analysis is by our own code. There is no spin–orbit coupling, dispersion term, vibrational entropy or narrowing of the gap by vibrations.", "lab_check": {"result": "This kind missed most of the marks that were set before it was compared with measurements. Only its levels passed. The figures are HSE06's, mostly for Si, Ge and GaN, and no gate oxide or silicon nitride was checked.", "levels": "Passed in HSE06 and DD-r²SCAN, and missed in the other two. 55 of 57 were found, and missed by 0.13 eV on average (10% of the gap), and by up to 0.67. DD-r²SCAN's missed by 0.13, HISS's by 0.18 and r²SCAN's by 0.28. Differences within a host missed by 0.14 eV, which is 90% of their mean size, though those over 0.2 eV had the right sign in 93% of pairs. The only three in oxides (Ga₂O₃ and ZnO) were all about 0.4 eV too shallow (34 to 71% of their depth). HSE06's gaps of GaN and AlN are 8% too narrow, and the other hybrids' 5 to 16% too wide. Oxides' gaps may be further off.", "relaxation_energies": "Missed. 20 were too large by 0.17 eV on average (53% of the measured mean), as an offset and not a factor, and the other hybrids' were larger still. In GaN about 0.07 eV of that comes from how the measured ones are defined. Changes within a host were good to 28%, and those over 0.1 eV had the right sign in 96% of pairs. Ten phonon energies were 37% too low, largely as they leave out the ions beyond the cell.", "light": "Missed. All 16 energies were too low, by 0.45 eV on average (17%; DD-r²SCAN's missed by 12% and HISS's by 11%) and by up to 1.3 in ZnO, though changes over 0.2 eV within a host all had the right sign. Ten widths in GaN were within 11% on average, but their order was unreliable.", "cross_sections": "Missed badly. 30 of 44 got a value. The 16 that release under three times their relaxation energy were off by a median factor of 10, and by up to 10⁵. The other 14 were off by a median factor of about 6,000, and by up to 10¹⁰ or more, nearly all too low, as were all 7 at attractive centres.", "barriers": "Missed. The cross-sections' own had a value for only 11, which missed by 0.02 eV on average, or as much as their size. Of the 16 classical barriers on the curves, 8 were under 0.1 eV, and the rest were 0.12 to 2.3 eV. So a high barrier or a small cross-section here doesn't show that the real capture is slow."}, "known_error": "A random sample, of 69 levels of 25 defects, was repeated in HSE06 in a cell about twice as large, at one k-point. In gaps over 2 eV the levels moved by 0.3% of the gap on average, the relaxation energies by 1.5% of their mean and the barriers by 5% of theirs. In narrower gaps those were 1.3%, 7% and 27%, the last mostly in a few cases. Cross-sections typically moved under twofold, but at worst by over 10⁵ (in Ge). By the later, fuller set of those repeats, about one in nine distances between the minima, and one in seven Huang–Rhys factors, moved by 10% or more. Searching 26 crossings in all coordinates changed their barriers by about 20% of their mean, and lowered 5 by over 0.1 eV. In a small cell, VASP's HSE06 repeated 172 sums of the two relaxation energies to 0.3% of their mean in the wider gaps, and to 0.5% in the narrower. In one more it ended in another electronic state, and was 55% higher. A barrier that rests on an extended curve is rough. Searching 61 defects again, with three times the random moves, found a lower state at 7 of their 183 stable charges (4%).", "definitions": "Q is the mass-weighted distance along the straight line from the higher charge's minimum (x = 0) to the lower's (x = 1). A charge's relaxation energy is its energy at the other's structure above its own minimum. Its phonon energy is from the cell's curvature along Q about that minimum, and its Huang–Rhys factor counts the phonons in its relaxation. A barrier on the curves is the least classical energy at which the two states meet, with the carrier at its band's edge. Tunnelling or a crossing off the line can make a real activation energy far lower, and a repulsive centre's field adds to it. Marcus's is (released − λ)²/4λ, for the mean relaxation energy λ, where the two are within twofold. A capture is inverted if it releases more than the final charge's relaxation energy. Light's energies are vertical ones, between the level and that band's edge. They're given where they lie in the gap and both charges keep the carrier on the defect, and don't show that it glows. A width is at half height, for a Gaussian. It takes one vibration along the line for all those in the cell, and so is narrower than they would give wherever soft and stiff ones both take part. A cross-section is for direct capture by many phonons alone, into one final structure, and is the coefficient over √(3kT/m), with the density-of-states mass. It leaves out capture through excited or hydrogen-like states, other vibrations, Auger capture and light, so a real one can be far larger. The carrier is taken to be in its band, though many oxides trap holes by themselves. A host's atom between the sites, with an empty site beside it, has sometimes just swung aside by about 1 Å, with its bonds whole. A small v is a vacancy.", "band_gap_eV": {"HSE06": 3.14, "DD-r²SCAN": 3.5, "HISS": 3.68, "r²SCAN": 2.61}, "level_above_valence_band_eV": {"HSE06": 1.29, "DD-r²SCAN": 1.36, "HISS": 1.6, "r²SCAN": 0.86}, "distance_between_the_minima_u½Å": {"HSE06": 1.51, "DD-r²SCAN": 1.52, "HISS": 1.56, "r²SCAN": 1.49}, "longest_move_of_an_atom_Å": {"HSE06": 0.18, "DD-r²SCAN": 0.19, "HISS": 0.19, "r²SCAN": 0.19}, "part_of_each_relaxation_energy_from_ions_beyond_the_cell_eV": 0.09, "states": [{"charge": 2, "net_spin_μB": 0, "structure_in_HSE06": "A 4-fold site of C is empty. A 4-fold site of C is empty. The two empty sites are 3.09 Å apart. Of the host's other atoms, these have drawn together: Si–Si from 3.08 to 2.40 Å.", "relaxation_energy_eV": {"HSE06": 0.54, "DD-r²SCAN": 0.54, "HISS": 0.6, "r²SCAN": 0.48}, "phonon_energy_meV": {"HSE06": 40, "DD-r²SCAN": 41, "HISS": 42, "r²SCAN": 39}, "Huang_Rhys_factor": {"HSE06": 12.0, "DD-r²SCAN": 12.0, "HISS": 13.0, "r²SCAN": 11.0}}, {"charge": 1, "net_spin_μB": 1, "structure_in_HSE06": "A 4-fold site of C is empty. A 4-fold site of C is empty. The two empty sites are 3.09 Å apart. Of the host's other atoms, these have drawn together: Si–Si from 3.08 to 2.38 Å.", "relaxation_energy_eV": {"HSE06": 0.56, "DD-r²SCAN": 0.57, "HISS": 0.61, "r²SCAN": 0.53}, "phonon_energy_meV": {"HSE06": 43, "DD-r²SCAN": 44, "HISS": 44, "r²SCAN": 43}, "Huang_Rhys_factor": {"HSE06": 11.0, "DD-r²SCAN": 12.0, "HISS": 12.0, "r²SCAN": 11.0}}], "electron_capture": {"reaction": "v_C–v_C(+2) + e⁻ → v_C–v_C(+1)", "centre": "attractive", "energy_released_eV": {"HSE06": 1.85, "DD-r²SCAN": 2.14, "HISS": 2.08, "r²SCAN": 1.75}, "barrier_rests_on_an_extended_curve_in": "HSE06, DD-r²SCAN, HISS and r²SCAN", "Marcus's_barrier_eV": {"HSE06": 0.77, "DD-r²SCAN": 1.13, "HISS": 0.9, "r²SCAN": 0.76}, "emitted_light_eV": {"HSE06": 1.29, "DD-r²SCAN": 1.57, "HISS": 1.47, "r²SCAN": 1.22}, "its_width_at_0_K_eV": {"HSE06": 0.39, "DD-r²SCAN": 0.4, "HISS": 0.41, "r²SCAN": 0.38}, "absorbed_light_that_frees_the_carrier_eV": {"HSE06": 2.38, "DD-r²SCAN": 2.68, "HISS": 2.68, "r²SCAN": 2.24}, "doubts_on_the_cross_section": "In HSE06 the capture releases over three times its relaxation energy, where one vibration gives far too little, and other routes usually take over. An attractive centre often captures much faster through its hydrogen-like states.", "direct_multiphonon_cross_section_at_300_K_cm²": {"HSE06": 1.1e-20, "DD-r²SCAN": 1.1e-22, "HISS": 1.1e-21, "r²SCAN": 3e-20}, "its_range_among_the_hybrids_in_decades": 2.0, "in_HSE06": {"coupling_eV_per_u½Å": 0.011, "coupling_taken_at": "v_C–v_C(+1)", "Sommerfeld_factor_at_300_K": 19.0, "coefficient_at_300_K_cm³_per_s": 2.1e-13, "cross_section_cm²": {"150 K": 4.9e-21, "450 K": 4e-20}, "its_activation_energy_near_300_K_eV": 0.06}}, "hole_capture": {"reaction": "v_C–v_C(+1) + h⁺ → v_C–v_C(+2)", "centre": "repulsive", "energy_released_eV": {"HSE06": 1.29, "DD-r²SCAN": 1.36, "HISS": 1.6, "r²SCAN": 0.86}, "Marcus's_barrier_eV": {"HSE06": 0.26, "DD-r²SCAN": 0.29, "HISS": 0.41, "r²SCAN": 0.06}, "emitted_light_eV": {"HSE06": 0.76, "DD-r²SCAN": 0.82, "HISS": 1.0, "r²SCAN": 0.37}, "its_width_at_0_K_eV": {"HSE06": 0.39, "DD-r²SCAN": 0.39, "HISS": 0.41}, "absorbed_light_that_frees_the_carrier_eV": {"HSE06": 1.85, "DD-r²SCAN": 1.93, "HISS": 2.21, "r²SCAN": 1.38}, "direct_multiphonon_cross_section_at_300_K_cm²": {"HSE06": 9.2e-20, "DD-r²SCAN": 3.3e-20, "HISS": 4.5e-21, "r²SCAN": 5.5e-18}, "its_range_among_the_hybrids_in_decades": 1.3, "in_HSE06": {"coupling_eV_per_u½Å": 0.035, "coupling_taken_at": "v_C–v_C(+2)", "Sommerfeld_factor_at_300_K": 0.0028, "coefficient_at_300_K_cm³_per_s": 8.4e-13, "cross_section_cm²": {"150 K": 8.3e-21, "450 K": 4.2e-19}, "its_activation_energy_near_300_K_eV": 0.09}}, "agreement_between_methods": {"the_level_lies": {"in the gap's lower half": "HSE06, DD-r²SCAN, HISS and r²SCAN"}, "the_lower_barrier_on_the_curves_is": {"the hole's": "HSE06, DD-r²SCAN, HISS and r²SCAN"}, "the_electron's_capture_is": {"inverted": "HSE06, DD-r²SCAN, HISS and r²SCAN"}, "the_hole's_capture_is": {"inverted": "HSE06, DD-r²SCAN, HISS and r²SCAN"}, "range_of_λ_among_the_hybrids_as_percent_of_its_mean": 10}, "atoms_in_HSE06": {"orbital_that_takes_the_carrier": "By Löwdin's projections at x = 0.5 and one k-point, which can make like atoms differ, it has 29% on Si6 (mostly p), 20% on Si5 (mostly p), 7% on Si1 (mostly p) and 5% on C2 (mostly p), and 7% on the half of the atoms that is furthest from the defect.", "bonds_and_near_distances_that_change_most_Å_from_+2_to_+1": ["Si1–Si5 2.863 → 2.600", "Si1–Si6 2.899 → 2.679", "Si2–Si1 3.415 → 3.283", "Si7–Si6 3.366 → 3.261", "Si1–C1 1.936 → 2.024", "Si1–C2 1.936 → 2.018", "Si5–C3 1.867 → 1.918", "Si9–C5 1.927 → 1.878", "Si8–C4 1.926 → 1.879"], "shortest_distances_between_a_vacancy's_neighbours_Å": ["Si–Si 2.40 → 2.38 (3.08 in the perfect crystal)", "Si–Si 2.86 → 2.60 (3.08 in the perfect crystal)", "Si–Si 2.90 → 2.68 (3.08 in the perfect crystal)", "Si–Si 3.09 → 3.09 (3.08 in the perfect crystal)", "Si–Si 3.09 → 3.09 (3.08 in the perfect crystal)", "Si–Si 3.18 → 3.16 (3.08 in the perfect crystal)"], "columns": "atom | place at x = 0, in Å from the defect's middle | move to x = 1, in Å | moments at x = 0 and 1, in μB | Bader charges likewise", "nearest_atoms": ["Si1 | -0.01 0.50 -1.19 | -0.02 -0.17 0.07 | 0.00 0.12 | 1.15 1.09", "Si2 | 0.00 -0.87 1.95 | 0.00 -0.01 -0.01 | 0.00 0.01 | 2.18 2.21", "Si3 | -1.59 1.78 1.95 | 0.01 -0.01 -0.01 | 0.00 0.00 | 2.36 2.34", "Si4 | 1.59 1.78 1.95 | -0.01 -0.01 -0.01 | 0.00 0.00 | 2.36 2.33", "Si5 | -1.60 -1.79 -0.53 | 0.01 0.11 -0.04 | 0.00 0.17 | 2.40 2.18", "Si6 | 1.62 -1.81 -0.53 | -0.01 0.09 -0.05 | 0.00 0.23 | 2.42 2.16", "Si7 | 0.00 -0.71 -3.26 | 0.00 -0.04 0.03 | 0.00 0.04 | 2.15 2.06", "C1 | 1.52 1.68 -1.30 | -0.02 -0.04 0.01 | 0.00 0.03 | -2.77 -2.72", "C2 | -1.53 1.69 -1.31 | 0.01 -0.02 0.01 | 0.00 0.04 | -2.77 -2.74", "C3 | -1.51 -3.51 -1.25 | 0.00 0.04 0.00 | 0.00 0.01 | -2.81 -2.80", "C4 | -3.05 -0.88 -1.28 | -0.08 0.01 0.00 | 0.00 0.05 | -2.81 -2.85", "C5 | 3.05 -0.89 -1.27 | 0.08 0.00 0.00 | 0.00 0.05 | -2.81 -2.85", "Si8 | -4.62 -1.78 -0.63 | -0.02 0.01 0.00 | 0.00 0.02 | 2.84 2.86", "Si9 | 4.62 -1.80 -0.63 | 0.03 0.00 0.00 | 0.00 0.02 | 2.84 2.86"]}, "curves_in_HSE06": {"columns": "x | Q in u½Å | the cell's energy in eV above its own minimum, of v_C–v_C(+2) | of v_C–v_C(+1). Brackets mark a point that the curve leaves out, as one charge's electrons are changing their state there or before it, and a dash one that wasn't obtained.", "points": ["-2.43 | -3.68 | 2.591 | –", "-1.77 | -2.69 | 1.395 | –", "-1.16 | -1.75 | 0.598 | –", "-0.56 | -0.84 | 0.140 | (0.746)", "0.00 | 0.00 | 0.000 | 0.467", "0.25 | 0.38 | 0.028 | 0.271", "0.50 | 0.76 | 0.112 | 0.124", "1.00 | 1.51 | 0.449 | 0.000", "1.53 | 2.32 | 1.046 | 0.152", "2.04 | 3.09 | 1.866 | 0.616", "2.55 | 3.86 | 2.930 | 1.418", "3.06 | 4.63 | (4.327) | 2.632"]}, "host_crystal": {"primitive_cell_Å": ["3.0779 0.0000 0.0000", "-1.5390 2.6655 0.0000", "0.0000 0.0000 10.0772"], "supercell_matrix": [[0, 4, 0], [2, -1, -1], [-5, -2, 0]], "nearest_image_Å": 12.3, "means_over_directions_in_r²SCAN": {"optical_permittivity": 6.64, "static_permittivity": 10.0, "mean_longitudinal_optical_phonon_meV": 121}, "masses_of_one_band_and_valley_in_HSE06": {"electron": {"density_of_states": 0.35, "harmonic_mean": 0.34}, "hole": {"density_of_states": 1.6, "harmonic_mean": 0.68}}}, "run_times": ["HSE06 relaxation and search for lower electronic states in our DFT code, 3 runs (158 atoms): 20 to 30 s each on one H200.", "HSE06 in our DFT code: both charges' relaxations, the points of both curves, and the searches for lower electronic states (158 atoms): 137 s on one H200.", "HSE06 relaxation of the perfect supercell, and band edges in the primitive cell, in our DFT code (160 atoms): 12 s on one H200.", "HSE06 electron–phonon couplings with the band edges in our DFT code (158 atoms): 90 s on one H200.", "DD-r²SCAN in our DFT code: both charges' relaxations, the points of both curves, and the searches for lower electronic states (158 atoms): 194 s on one H200.", "DD-r²SCAN relaxation of the perfect supercell, and band edges in the primitive cell, in our DFT code (160 atoms): 15 s on one H100.", "HISS in our DFT code: both charges' relaxations, the points of both curves, and the searches for lower electronic states (158 atoms): 202 s on one H200.", "HISS relaxation of the perfect supercell, and band edges in the primitive cell, in our DFT code (160 atoms): 33 s on one H200.", "r²SCAN in our DFT code: both charges' relaxations, the points of both curves, and the searches for lower electronic states (158 atoms): 448 s on 32 vCPUs (AMD EPYC).", "r²SCAN relaxation of the perfect supercell, and band edges in the primitive cell, in our DFT code (160 atoms): 17 s on 32 vCPUs (AMD EPYC)."]}